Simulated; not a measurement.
{"series": "Ions by the loss of X from GeEtX3, in the gas", "what_changes": "the ligand X", "about": "These values are gathered from the members' own records, and the series may have further members that aren't given here. A pair of members is compared in the methods that have both. The methods disagree on it if two put it in opposite orders, each by more than any stated margin, and it's otherwise too close to tell if one is within that margin. Signs are counted likewise. A percentage is null where the mean size is within the margin. Agreement between methods doesn't show that they're right.", "quantities": [{"quantity": "the threshold at 0 K of dissociative attachment, with the electron on what is lost, in eV", "methods_and_checks": ["A threshold is the least energy that an electron has to bring for the parts at rest, with no barrier or resonance calculated, and a negative one means that the step gives out energy. Single points in PySCF, in a triple-zeta basis with diffuse functions (quadruple zeta for CCSD(T)), on ωB97X-D3(BJ) structures, with a shared spin–orbit shift and, unless the value is vertical, zero-point energy. A member may never have been made. Each ion has the lowest form that any start reached. Other isomers weren't searched for, and may lie lower. Thresholds of attachment aren't checked against measurements."], "members": [{"member": "e⁻ + GeH3Et → GeH2Et + H⁻ (X = H)", "ωB97M-V": 2.8, "PBE0-D3(BJ)": 2.87, "r²SCAN-D4": 2.79, "B2GP-PLYP-D3(BJ)": 3.02, "CCSD(T)": 2.9}, {"member": "e⁻ + GeMe3Et → GeMe2Et + CH3⁻ (X = Me)", "ωB97M-V": 3.39, "PBE0-D3(BJ)": 3.41, "r²SCAN-D4": 3.29, "B2GP-PLYP-D3(BJ)": 3.44, "CCSD(T)": 3.43}, {"member": "e⁻ + GeEtCl3 → GeEtCl2 + Cl⁻ (X = Cl)", "ωB97M-V": 0.42, "PBE0-D3(BJ)": 0.44, "r²SCAN-D4": 0.36, "B2GP-PLYP-D3(BJ)": 0.49, "CCSD(T)": 0.53}], "agreement": {"margin": 0.05, "all methods": {"on_each_member's_sign": {"agree": 3, "disagree": 0}, "on_each_pair's_order": {"agree": 3, "disagree": 0}}, "PBE0-D3(BJ) against ωB97M-V": {"on_each_member's_sign": {"agree": 3, "disagree": 0}, "on_each_pair's_order": {"agree": 3, "disagree": 0}, "mean_difference": 0.0367, "mean_absolute_difference_as_percent_of_the_mean_size": 1.7, "mean_absolute_difference_in_changes_between_members_as_percent_of_their_mean_size": 1.7}, "r²SCAN-D4 against ωB97M-V": {"on_each_member's_sign": {"agree": 3, "disagree": 0}, "on_each_pair's_order": {"agree": 3, "disagree": 0}, "mean_difference": -0.0567, "mean_absolute_difference_as_percent_of_the_mean_size": 2.6, "mean_absolute_difference_in_changes_between_members_as_percent_of_their_mean_size": 3.0}, "B2GP-PLYP-D3(BJ) against ωB97M-V": {"on_each_member's_sign": {"agree": 3, "disagree": 0}, "on_each_pair's_order": {"agree": 3, "disagree": 0}, "mean_difference": 0.113, "mean_absolute_difference_as_percent_of_the_mean_size": 5.1, "mean_absolute_difference_in_changes_between_members_as_percent_of_their_mean_size": 5.7}, "CCSD(T) against ωB97M-V": {"on_each_member's_sign": {"agree": 3, "disagree": 0}, "on_each_pair's_order": {"agree": 3, "disagree": 0}, "mean_difference": 0.0833, "mean_absolute_difference_as_percent_of_the_mean_size": 3.8, "mean_absolute_difference_in_changes_between_members_as_percent_of_their_mean_size": 2.4}}}, {"quantity": "the threshold at 0 K of dissociative ionisation, in eV", "methods_and_checks": ["A threshold is the least energy that an electron has to bring for the parts at rest, with no barrier or resonance calculated, and a negative one means that the step gives out energy. Single points in PySCF, in a triple-zeta basis with diffuse functions (quadruple zeta for CCSD(T)), on ωB97X-D3(BJ) structures, with a shared spin–orbit shift and, unless the value is vertical, zero-point energy. A member may never have been made. Each ion has the lowest form that any start reached. Other isomers weren't searched for, and may lie lower. The check that follows covers only the members that are marked as within it. On 16 measured thresholds of dissociative ionisation (of halomethanes, three hydrides and three carbonyls), ωB97M-V is off by a mean of 0.25 eV (2.1%), which passes the limit of 3% that was set beforehand, as do its trends."], "members": [{"member": "e⁻ + GeH3Et → GeH2Et⁺ + H + 2 e⁻ (X = H)", "ωB97M-V": 10.69, "PBE0-D3(BJ)": 10.64, "r²SCAN-D4": 10.78, "B2GP-PLYP-D3(BJ)": 10.65, "CCSD(T)": 10.83}, {"member": "e⁻ + GeMe3Et → GeMe2Et⁺ + CH3 + 2 e⁻ (X = Me)", "ωB97M-V": 9.59, "PBE0-D3(BJ)": 9.52, "r²SCAN-D4": 9.44, "B2GP-PLYP-D3(BJ)": 9.56, "CCSD(T)": 9.72}, {"member": "e⁻ + GeEtCl3 → GeEtCl2⁺ + Cl + 2 e⁻ (X = Cl)", "ωB97M-V": 11.53, "PBE0-D3(BJ)": 11.49, "r²SCAN-D4": 11.54, "B2GP-PLYP-D3(BJ)": 11.5, "CCSD(T)": 11.58}], "agreement": {"margin": 0.05, "all methods": {"on_each_member's_sign": {"agree": 3, "disagree": 0}, "on_each_pair's_order": {"agree": 3, "disagree": 0}}, "PBE0-D3(BJ) against ωB97M-V": {"on_each_member's_sign": {"agree": 3, "disagree": 0}, "on_each_pair's_order": {"agree": 3, "disagree": 0}, "mean_difference": -0.0533, "mean_absolute_difference_as_percent_of_the_mean_size": 0.5, "mean_absolute_difference_in_changes_between_members_as_percent_of_their_mean_size": 1.5}, "r²SCAN-D4 against ωB97M-V": {"on_each_member's_sign": {"agree": 3, "disagree": 0}, "on_each_pair's_order": {"agree": 3, "disagree": 0}, "mean_difference": -0.0167, "mean_absolute_difference_as_percent_of_the_mean_size": 0.8, "mean_absolute_difference_in_changes_between_members_as_percent_of_their_mean_size": 12.4}, "B2GP-PLYP-D3(BJ) against ωB97M-V": {"on_each_member's_sign": {"agree": 3, "disagree": 0}, "on_each_pair's_order": {"agree": 3, "disagree": 0}, "mean_difference": -0.0333, "mean_absolute_difference_as_percent_of_the_mean_size": 0.3, "mean_absolute_difference_in_changes_between_members_as_percent_of_their_mean_size": 0.5}, "CCSD(T) against ωB97M-V": {"on_each_member's_sign": {"agree": 3, "disagree": 0}, "on_each_pair's_order": {"agree": 3, "disagree": 0}, "mean_difference": 0.107, "mean_absolute_difference_as_percent_of_the_mean_size": 1.0, "mean_absolute_difference_in_changes_between_members_as_percent_of_their_mean_size": 4.6}}}, {"quantity": "the threshold at 0 K of dissociative attachment, with the electron on what remains, in eV", "methods_and_checks": ["A threshold is the least energy that an electron has to bring for the parts at rest, with no barrier or resonance calculated, and a negative one means that the step gives out energy. Single points in PySCF, in a triple-zeta basis with diffuse functions (quadruple zeta for CCSD(T)), on ωB97X-D3(BJ) structures, with a shared spin–orbit shift and, unless the value is vertical, zero-point energy. A member may never have been made. Each ion has the lowest form that any start reached. Other isomers weren't searched for, and may lie lower. Thresholds of attachment aren't checked against measurements."], "members": [{"member": "e⁻ + GeH3Et → GeH2Et⁻ + H (X = H)", "ωB97M-V": 2.09, "PBE0-D3(BJ)": 2.07, "r²SCAN-D4": 2.07, "B2GP-PLYP-D3(BJ)": 2.15, "CCSD(T)": 2.14}, {"member": "e⁻ + GeMe3Et → GeMe2Et⁻ + CH3 (X = Me)", "ωB97M-V": 2.18, "PBE0-D3(BJ)": 2.2, "r²SCAN-D4": 1.99, "B2GP-PLYP-D3(BJ)": 2.2, "CCSD(T)": 2.18}, {"member": "e⁻ + GeEtCl3 → GeEtCl2⁻ + Cl (X = Cl)", "ωB97M-V": 1.13, "PBE0-D3(BJ)": 1.23, "r²SCAN-D4": 1.23, "B2GP-PLYP-D3(BJ)": 1.2, "CCSD(T)": 1.18}], "agreement": {"margin": 0.05, "all methods": {"on_each_member's_sign": {"agree": 3, "disagree": 0}, "on_each_pair's_order": {"agree": 2, "disagree": 1}}, "PBE0-D3(BJ) against ωB97M-V": {"on_each_member's_sign": {"agree": 3, "disagree": 0}, "on_each_pair's_order": {"agree": 3, "disagree": 0}, "mean_difference": 0.0333, "mean_absolute_difference_as_percent_of_the_mean_size": 2.6, "mean_absolute_difference_in_changes_between_members_as_percent_of_their_mean_size": 11.4}, "r²SCAN-D4 against ωB97M-V": {"on_each_member's_sign": {"agree": 3, "disagree": 0}, "on_each_pair's_order": {"agree": 2, "disagree": 1}, "mean_difference": -0.0367, "mean_absolute_difference_as_percent_of_the_mean_size": 5.7, "mean_absolute_difference_in_changes_between_members_as_percent_of_their_mean_size": 27.6}, "B2GP-PLYP-D3(BJ) against ωB97M-V": {"on_each_member's_sign": {"agree": 3, "disagree": 0}, "on_each_pair's_order": {"agree": 2, "disagree": 0, "too_close_to_tell": 1}, "mean_difference": 0.05, "mean_absolute_difference_as_percent_of_the_mean_size": 2.8, "mean_absolute_difference_in_changes_between_members_as_percent_of_their_mean_size": 4.8}, "CCSD(T) against ωB97M-V": {"on_each_member's_sign": {"agree": 3, "disagree": 0}, "on_each_pair's_order": {"agree": 2, "disagree": 0, "too_close_to_tell": 1}, "mean_difference": 0.0333, "mean_absolute_difference_as_percent_of_the_mean_size": 1.9, "mean_absolute_difference_in_changes_between_members_as_percent_of_their_mean_size": 4.8}}}]}